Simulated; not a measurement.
{"formula": "BaLaAuTeS2", "space_group": "Cmcm", "property": "Bader charges", "method": {"name": "r²SCAN+rVV10, with Bader's analysis of the density", "program": "our DFT code", "known_error": "In our tests on over 100 crystals, our DFT code's and VASP's mean charges of an element differed by 0.01 e in the median, and by about 0.3 e at most, in perchlorates, where our DFT code's match a calculation with all the electrons."}, "notes": ["A Bader charge is not an oxidation state: in a salt it's usually smaller, and in an alloy it also counts how the atoms share the space.", "Our own script averages the atoms' charges, and gives any maximum of the density on a bond between two like atoms of a non-metal or metalloid to those atoms.", "The values leave out spin–orbit coupling.", "The remaining notes are on the crystal's structure and ground state.", "The gap in r²SCAN+rVV10 is typically 20 to 30% too narrow, by our tests."], "values": {"mean_charges_e": {"Ba": 1.47, "La": 1.85, "Au": -0.27, "Te": -0.77, "S": -1.14}, "mean_basin_volumes_Å3": {"Ba": 28.2, "La": 21.4, "Au": 24.0, "Te": 39.2, "S": 33.0}}, "structure": {"cell": {"a": 4.263, "b": 14.684, "c": 11.426}, "sites": [["Ba", "4c", 0, 0.2158, 0.25], ["La", "4a", 0, 0, 0], ["Au", "4c", 0, 0.5202, 0.25], ["Te", "4c", 0, 0.8991, 0.25], ["S", "8f", 0, 0.3762, 0.5737]], "relaxed_in": "r²SCAN+rVV10", "starting_structure": "a calculated one from the Open Quantum Materials Database"}, "ground_state": {"method": "r²SCAN+rVV10", "program": "our DFT code", "energy_above_hull_meV_per_atom": 115, "magnetic_order": "none"}, "run_times": {"this_property": ["Our DFT code, r²SCAN+rVV10 single point with Bader charges (12 atoms, 120 k-points): 36 s on 4 vCPUs (AMD EPYC)."]}}